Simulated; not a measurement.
{"formula": "Cu2P7", "space_group": "C2/m", "property": "lattice thermal conductivity", "of": {"temperature_K": 600}, "method": {"name": "the phonons' Boltzmann equation with three-phonon, four-phonon and isotope scattering, and wave-like tunnelling between branches, on forces from r²SCAN", "program": "The DFT code, phono3py 4.13 and FourPhonon 1.3, with our own scripts for the force constants", "known_error": "Our test against measurement left out runs that failed such a check."}, "notes": ["An element's sites are numbered in the order in which the structure lists them.", "Wavevectors q are in the reciprocal axes of the conventional cell."], "caution": "Some of these results are doubtful; see the notes after them.", "structure": {"cell": {"a": 12.646, "b": 7.243, "c": 14.646, "beta": 107.51}, "sites": [["Cu", "4i", 0.0337, 0, 0.3557], ["Cu", "4i", 0.1562, 0, 0.9669], ["Cu", "4i", 0.2813, 0, 0.5732], ["Cu", "4i", 0.3809, 0, 0.2061], ["P", "4i", 0.1042, 0, 0.796], ["P", "4i", 0.2233, 0, 0.4074], ["P", "4i", 0.3462, 0, 0.0442], ["P", "4i", 0.472, 0, 0.6445], ["P", "8j", 0.0192, 0.2538, 0.5781], ["P", "8j", 0.0924, 0.2646, 0.0181], ["P", "8j", 0.1195, 0.3425, 0.1692], ["P", "8j", 0.2017, 0.2422, 0.6225], ["P", "8j", 0.2053, 0.2346, 0.7758]], "relaxed_in": "r²SCAN", "starting_structure": "a calculated one from the Materials Project"}, "values": {"conductivity_W_per_m_K": null}, "ground_state": {"method": "r²SCAN", "program": "dft", "energy_above_hull_meV_per_atom": 0, "magnetic_order": "none"}, "notes_on_the_results": {"notes": ["The conductivity isn't settled, since the mesh of phonons is too coarse for it.", "The solution itself came to 4.03 W/(m K), as a mean over directions. That and the figures below may be far off, and count as no values. The force constants were fitted to the forces in 70 randomly displaced supercells, with Born charges found by perturbation theory with r²SCAN.", "By direction, the solution came to 3.68 W/(m K) along a, 4.87 along b and 3.39 along c, and its principal values are 3.31, 3.91 and 4.87. The lowest lies 21° from c.", "The heat capacity is 2.23 MJ/(m³ K). In displacements as large as classical thermal motion's, the cubic forces are 23% of the harmonic ones. The strongest bonds set that figure, which says little of a loosely held atom. Over all the modes, most of which carry little heat, the phonons' widths are on average 2.7% of their frequencies. Four-phonon collisions make 9% of the scattering of those that carry the heat.", "Half of the heat is carried by phonons below 47 cm⁻¹, and nine tenths below 96, in a spectrum that reaches 501. Half is carried by free paths of over 66 nm, in modes that hold 0.32% of the heat capacity. Half is carried by phonons that are faster than 3.3 km/s, and half by those that live longer than 18 ps. These medians follow whichever modes still carry the heat, so more scattering can raise them.", "By frequency, 32% of the heat is carried below 40 cm⁻¹, and from there, in steps of 20 cm⁻¹, the shares are 33, 21, 4, 2 and 2%, with 5% above 140. By branch, counted from the lowest at each wavevector, the first 6 carry 37, 28, 15, 7, 2 and 1%, and the other 102 together 11%.", "These are the 8 modes with the largest shares of the heat on this mesh of 126 wavevectors, each with its number of equivalent wavevectors, its frequency, speed and lifetime, and their joint share: branch 1 at q = (0, 1/7, 0), ×2, 22 cm⁻¹, 3.4 km/s, 110 ps, 5.2%; branch 1 at q = (1/3, 0, 0), ×2, 33 cm⁻¹, 3.4 km/s, 68 ps, 4.5%; branch 1 at q = (0, 1/7, 1/3), ×4, 38 cm⁻¹, 3.6 km/s, 38 ps, 4.4%; branch 2 at q = (0, 1/7, 0), ×2, 27 cm⁻¹, 4.0 km/s, 66 ps, 4.3%; branch 1 at q = (0, 0, 1/3), ×2, 28 cm⁻¹, 3.3 km/s, 69 ps, 4.2%; branch 3 at q = (0, 1/7, 0), ×2, 45 cm⁻¹, 6.4 km/s, 24 ps, 4.0%; branch 1 at q = (1/3, 1/7, 0), ×4, 39 cm⁻¹, 3.2 km/s, 38 ps, 3.6%; branch 1 at q = (1/3, 1/7, −1/3), ×4, 44 cm⁻¹, 3.5 km/s, 31 ps, 3.5%. The modes nearest Γ also stand for the longer waves that the mesh misses, so their shares, and those of the lowest frequencies, depend on the mesh.", "It would be 9% higher without four-phonon scattering, the same with one isotope of each element, and the same by relaxation times, which treat every collision as resisting the flow. Tunnelling between modes gives 9% of it, or 0.36 W/(m K), which is left out of the shares of the heat above. Our own correction for the longest sound waves, which phono3py's mesh samples poorly, gives 21% of the conductivity. In grains of 100 nm, whose walls scatter every phonon, it is 2.34 W/(m K), or 58% as much. That includes 0.36 W/(m K) of tunnelling, which was calculated again with the walls' scattering added to the modes' widths. Of the heat in those grains, tunnelling aside, half is carried below 61 cm⁻¹ and nine tenths below 135, and the lowest three branches carry 67%. With tunnelling, the conductivity within such a grain is 2.14 W/(m K) along a, 2.78 along b and 1.94 along c. Tunnelling isn't calculated again for the mean values without four-phonon scattering and with one isotope of each element, but is held at 0.36 W/(m K).", "By the fitted force constants, the lowest optical mode at Γ is 69 cm⁻¹, moving the atoms mostly along b, with 57% of its kinetic energy on P (19% on P6) and 43% on Cu (23% on Cu2 and 11% on Cu1); and the lowest mode of the waves that double the cell, at q = (0, 0, 1/2), is 38 cm⁻¹, moving the atoms mostly along b, with 59% of its kinetic energy on P (16% on P5 and 14% on P8) and 41% on Cu (17% on Cu1 and 16% on Cu3). Under 40 cm⁻¹ the fit can be off by tens of cm⁻¹, and can hide a weak instability. A mode can be low because its atoms are heavy, so these shares needn't show which atom is held most loosely.", "A separate calculation of its harmonic spectrum, by frozen waves, found no imaginary mode at its own wavevectors.", "The remaining notes are on the crystal's structure and ground state.", "At its size, the gap in r²SCAN is typically 20 to 40% too narrow, by our tests, and can be under half the real one."]}, "run_times": {"this_property": ["Drawing of randomly displaced supercells: 3 s on 4 vCPUs (AMD EPYC).", "r²SCAN single point, 74 runs: from 18 s (180 atoms, 2 k-points) to 2.4 min (144 atoms, 2×2×2 k-mesh) on 16 vCPUs, summing to 69 min.", "r²SCAN DFPT permittivity and Born charges with their ground state (36 atoms, 64 k-points, further k-points of its own for the field's response): 5.2 min on 16 vCPUs (Intel Xeon).", "phono3py and FourPhonon, phonon Boltzmann transport with three-phonon scattering and randomly sampled four-phonon processes, after a fit of force constants to given forces (36 atoms, 126 three-phonon q-points): 12 min on 16 vCPUs (AMD EPYC).", "Together these used 23 vCPU-hours."]}}